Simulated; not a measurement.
{"formula": "Ti8GeSi7", "space_group": "P-1", "property": "surface energy and work function", "of": {"face": "(1 -1 1)", "termination": "4 Si, with 4 Ti at 0.14 Å beneath it as cut"}, "method": {"name": "r²SCAN on a slab", "program": "dft", "known_error": "In our r²SCAN tests, work functions were 0.2 eV too low on average and up to 0.7 (37 faces of 16 crystals), and five elements' mean surface energies within 21% of measurement; compounds' are untested."}, "notes": ["The surface stress is rough: in our test on one face of a metal, it went from 0.8 to 1.9 N/m with the mesh and the thickness.", "The cut breaks 22.5 Ti–Si (2.54 to 2.80 Å), 18.4 Ti–Ti (3.19 to 3.49 Å), 4.1 Si–Si (2.39 to 2.40 Å) and 2.0 Ti–Ge (2.60 Å) bonds per nm², for the two new faces together.", "The slab is bare and stoichiometric. A learned potential (PET-OMat) chose its cut and starting positions, from which r²SCAN relaxed it. A reconstruction may have been missed, and no other thickness was tried."], "values": {"surface_energy_J_per_m2": 1.55, "work_function_eV": 4.42, "tensile_surface_stress_averaged_over_directions_N_per_m": 2.0, "outer_atoms_move_out_from_slab_middle_A": {"Si": 0.1}}, "structure": {"cell": {"a": 8.227, "b": 8.233, "c": 8.837, "alpha": 110.16, "beta": 110.12, "gamma": 105.11}, "sites": [["Ti", "2i", 0.0361, 0.2114, 0.3754], ["Ti", "2i", 0.0871, 0.405, 0.1279], ["Ti", "2i", 0.1625, 0.8411, 0.3771], ["Ti", "2i", 0.2143, 0.0393, 0.1246], ["Ti", "2i", 0.2862, 0.4585, 0.872], ["Ti", "2i", 0.3359, 0.6592, 0.6243], ["Ti", "2i", 0.4129, 0.0894, 0.8751], ["Ti", "2i", 0.4608, 0.2888, 0.6227], ["Ge", "2i", 0.2594, 0.7118, 0.1248], ["Si", "2i", 0.0121, 0.4679, 0.625], ["Si", "2i", 0.0934, 0.1368, 0.8748], ["Si", "2i", 0.1565, 0.112, 0.625], ["Si", "2i", 0.2382, 0.7831, 0.8725], ["Si", "2i", 0.344, 0.3869, 0.3751], ["Si", "2i", 0.4068, 0.3622, 0.1249], ["Si", "2i", 0.49, 0.0353, 0.3773]], "relaxed_in": "r²SCAN", "starting_structure": "an ordered model of a disordered alloy, made by putting other elements into a structure from the Materials Project or the Crystallography Open Database and relaxing it with the learned potential PET-OMat", "slab": {"atoms": 96, "thickness_A": 14.6, "surface_cell": {"a": 9.78, "b": 10.01, "gamma": 90.0}}}, "ground_state": {"method": "r²SCAN", "program": "dft", "energy_above_hull_meV_per_atom": 8, "magnetic_order": "none"}, "notes_on_the_results": {"notes": ["Another cut of this face gives 1.51 J/m²."]}, "run_times": {"this_property": ["The learned potential PET-OMat, first guess at the structure, which DFT may not use (32 atoms): 14 s on 4 vCPUs (AMD EPYC).", "The learned potential PET-OMat, screening and relaxations of candidate slabs, 4 runs: from 36 s (at most 112 atoms, 1 face) to 3.9 min (at most 112 atoms, 12 faces) on 16 vCPUs (AMD EPYC), summing to 8.8 min.", "r²SCAN relaxation in a fixed cell, 5 runs (cell with vacuum): from 68 s (64 atoms, 25 k-points, 5 steps) to 2.9 min (64 atoms, 25 k-points, 6 steps) on 16 vCPUs, summing to 9.8 min.", "r²SCAN single point, 8 runs: from 80 s (64 atoms, 49 k-points, cell with vacuum) to 2.8 min (96 atoms, 36 k-points, cell with vacuum) on 16 vCPUs (AMD EPYC), summing to 16 min.", "Together these used 9.3 vCPU-hours.", "These runs were for 5 cuts of its faces together."]}}